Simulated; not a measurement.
{"subject": "A step of wet etching: the Si–Si bond of SiH(OH)–SiH₂ in the ring SiH(OH)(SiH₂)₅, attacked in water by OH⁻, with 3 further water molecules", "context": "The cluster is a free molecule that stands for one site of amorphous silicon, with no lattice to hold it. The etchant is met in TMAH, KOH and ammonia baths. Clusters and etchants are crossed systematically, so this needn't be a workable etch, and one step's rate isn't a film's etch rate.", "cluster_smiles": "O[SiH:1]1[SiH2][SiH2][SiH2][SiH2][SiH2:2]1", "etchant_smiles": "[OH-:3]", "numbered_atoms": "1 is the centre, 2 leaves it, and 3 or an atom like it attacks. Protons on N, O, S and halogens are free to move, so the names are of the starting forms.", "total_charge": -1, "method": {"search": "A learned potential (OrbMol-v2), with a correction for the solvent that we fitted to DFT, searched at random for the complexes, intermediates and saddles, with protons passing directly or by way of the other molecules. It kept only paths on which the named etchant breaks the named bond, though a water may bind the centre too, and which leave the cluster's other bonds whole. So an attack by another of the molecules, on another bond or on a capping group may be faster. Most of that search ran on a quicker network that we taught to copy the potential, which then refined the lowest. All structures are closed shells, so no path by way of radicals, or of the solid's own electrons and holes, was searched.", "structures_and_vibrations": "B3LYP-D4 in PySCF, in a C-PCM continuum of water with SMD's radii (but at least 2 Å for metals), then converged the lowest candidates, followed each saddle downhill to both its ends by relaxations in short steps, and gave the vibrations, by differences of its forces. Its basis is def2-SVP on H to F, and def2-TZVP on heavier atoms without the main groups' f functions, with diffuse functions on N, chalcogens and halogens. Every structure, vibration and energy here is from DFT or beyond. ", "energies": "Final energies are single points by PySCF, in the def2-TZVPD basis with density fitting, in SMD's continuum of water at 25 °C, with SMD18's radii for Br and I and at least 2 Å for each metal. Elements past Kr have def2's scalar-relativistic core potentials, and there is no other relativity, no spin–orbit coupling and no counterpoise correction. The second continuum is C-PCM, with 1.2 times the van der Waals radii (1.32 Å for H, and at least 2.4 Å for metals) and no surface tensions. The values in a vacuum are on the same structures. There most ions with two or more negative charges don't bind their last electrons, which only the basis holds in. CCSD(T) is a composite estimate of its basis limit in a vacuum, with ωB97M-V's solvation energy added: Hartree–Fock in quadruple zeta, MP2's correlation extrapolated from triple and quadruple zeta (both by PySCF), and Psi4's DLPNO-CCSD(T) less its local MP2 in triple zeta, with its normal cut-offs, but for a tight one on pairs and looser ones on triples. The bases are jun-cc-pV(n+d)Z for H, B to F and Al to Cl, cc-pwCVnZ for the d block, and aug-cc-pwCVnZ less its highest diffuse shell for the heavier p block, with core potentials from Cu on. The d block's outer cores and the heavier p block's d shells are correlated, and other cores are frozen. On 14 small reactions of ours, the local approximation was 0.014 eV (0.6% of their mean size) from canonical CCSD(T) on average, and at most 0.04 eV (3%), and bound every complex a little too weakly.", "charges_and_bond_orders": "Charges, Wiberg's bond orders (both in intrinsic atomic orbitals) and frontier levels are ωB97M-V's in SMD. Atoms are numbered by their lines in that point's own structure, and angles are in degrees.", "free_energies": "A free energy adds to each method's energy the zero-point and thermal terms of a rigid rotor and harmonic oscillator, with Grimme's free-rotor entropy for soft modes, at 1 mol/L. Each state is the lowest arrangement that was found for it, with no symmetry number or entropy of conformers, so values are for one bond. Changes of conformer and of hydrogen bonds, the moves of protons away from an intermediate's centre or within the reactants' and products' complexes, and a metal's uptake of water are all taken to be fast.", "barriers_and_rates": "The barrier is the largest rise in free energy along the path, from the separate reactants, their complex, or any intermediate that is reached before that rise's top. B3LYP-D4, with estimated thermal terms, judges which minima off the path are so reached. But where such a minimum seemed deep enough to raise the barrier, and its way in lay within about 30 kJ/mol of that top, ωB97M-V at 25 °C settles it for all methods. Every method's barrier is along the path that is lowest by ωB97M-V, which needn't be its own lowest. Rates are Eyring's, with no tunnelling or recrossing. The continuum is that of pure water at 25 °C at every temperature, which is a rough stand-in for a hot or concentrated bath, and its own entropy is counted in the energy. Bringing molecules together costs a gas's entropy here, so a barrier from the separate reactants probably grows too fast with temperature, by roughly 15 kJ/mol in 100 K, and these rates give no reliable activation energy."}, "known_errors": "These calculations missed their check against measurements, in every method. On 31 measured rates of molecules in water, ωB97M-V's barriers are 13 kJ/mol (17%) off on average, which is over a hundredfold in rate. It orders 49 of 53 clearly different pairs of molecules' rates rightly, but its differences are about as far off as the measured ones are large. Against 19 etch rates of Si, Ge and their compounds, each taken as one site's barrier, it's 27 kJ/mol (30%) off, and orders only 16 of 21 clear pairs rightly, so it doesn't predict selectivities. Its 22 activation energies are 30 kJ/mol (51%) too low on average. No molecule tested an oxidation, fluoride's attack on Si, or any bond of Si or Ge but Si–O, and nothing tested HfO₂, ZrO₂, a low-k film or any III–V compound but AlN. For Si–Si and Si–H bonds, ωB97M-V's barriers are 4 kJ/mol (5%) off on average against five etch rates of silicon, in baths with no oxidant. Water's own path also runs in such a bath, so a barrier above water's doesn't mean that this etchant slows the step. In our own tests, three new searches in place of the one, with an earlier and less thorough way of following them up, moved 102 barriers by 4 kJ/mol (6%) on average, 13 of them by over 10, and by at most 26. Converging and vibrating the structures again in a triple-zeta basis on every atom moved 21 smaller cases' barriers by 1.2 kJ/mol (1.4%) on average, and by at most 4. The forces leave out the grid's response. Adding it, on a finer grid, moved 34 structures' free energies by 0.3 kJ/mol on average (0.4% of a typical barrier), and by at most 3.", "separate_reactants": {"about": "The zero of every level is the cluster alone at 1 mol/L, and the etchant together with its waters at 1 mol/L, each in the continuum.", "cluster": {"centre": "Si2", "centre's_charge": 0.71, "centre's_neighbours": [{"atoms": "Si2–Si7", "group": "SiH₂(Si), which leaves", "length_ang": 2.347, "bond_order": 0.97, "charge": 0.19}, {"atoms": "Si2–O1", "group": "OH", "length_ang": 1.676, "bond_order": 0.74, "charge": -0.91, "hydrogen_bonds_accepted": 0, "angle_from_the_leaving_atom": 105}, {"atoms": "Si2–Si3", "group": "SiH₂(Si)", "length_ang": 2.355, "bond_order": 0.95, "charge": 0.17, "angle_from_the_leaving_atom": 110}, {"atoms": "Si2–H9", "group": "H", "length_ang": 1.492, "bond_order": 0.91, "charge": -0.15, "angle_from_the_leaving_atom": 111}], "highest_filled_eV": -9.271, "lowest_empty_eV": 0.668}, "etchant_with_its_waters": {"molecules": "OH⁻ + 3 H₂O", "highest_filled_eV": -9.85}}, "mechanism": "associative: the centre takes a new group, and the bond breaks afterwards", "lowest_path_found": [{"point": "the reactants' complex", "molecules": "Si₆H₁₁O⁻ + 4 H₂O", "free_energy_at_25_C_kJ_per_mol": {"ωB97M-V": -16.0, "PBE0-D3(BJ)": -18.1, "r²SCAN-D4": -21.6, "LC-ωPBE-D3(BJ)": -11.0, "ωB97M-V in C-PCM": -14.8}, "energy_without_thermal_terms_by_ωB97M-V_kJ_per_mol": -85.9, "centre": "Si2", "centre's_charge": 0.75, "centre's_neighbours": [{"atoms": "Si2–Si7", "group": "SiH₂(Si), which leaves", "length_ang": 2.364, "bond_order": 0.93, "charge": 0.14}, {"atoms": "Si2–O1", "group": "O", "length_ang": 1.616, "bond_order": 0.9, "charge": -1.02, "hydrogen_bonds_accepted": 3, "angle_from_the_leaving_atom": 112}, {"atoms": "Si2–Si3", "group": "SiH₂(Si)", "length_ang": 2.364, "bond_order": 0.93, "charge": 0.14, "angle_from_the_leaving_atom": 106}, {"atoms": "Si2–H13", "group": "H", "length_ang": 1.502, "bond_order": 0.88, "charge": -0.18, "angle_from_the_leaving_atom": 107}]}, {"point": "saddle 1", "what": "Between the two ends of its descents, Si2–O10 forms.", "unstable_mode_per_cm": "128i", "that_mode_mostly_changes": ["Si2–O10"], "free_energy_at_25_C_kJ_per_mol": {"ωB97M-V": 38.0, "PBE0-D3(BJ)": 43.2, "r²SCAN-D4": 35.7, "LC-ωPBE-D3(BJ)": 46.0, "ωB97M-V in C-PCM": 32.3}, "energy_without_thermal_terms_by_ωB97M-V_kJ_per_mol": -38.3, "centre": "Si2", "centre's_charge": 0.74, "centre's_neighbours": [{"atoms": "Si2–Si7", "group": "SiH₂(Si), which leaves", "length_ang": 2.348, "bond_order": 0.95, "charge": 0.18}, {"atoms": "Si2–O1", "group": "OH", "length_ang": 1.687, "bond_order": 0.72, "charge": -0.89, "hydrogen_bonds_accepted": 1, "angle_from_the_leaving_atom": 115}, {"atoms": "Si2–Si3", "group": "SiH₂(Si)", "length_ang": 2.349, "bond_order": 0.94, "charge": 0.18, "angle_from_the_leaving_atom": 119}, {"atoms": "Si2–O10", "group": "OH", "length_ang": 2.37, "bond_order": 0.17, "charge": -0.9, "hydrogen_bonds_accepted": 2, "angle_from_the_leaving_atom": 82}, {"atoms": "Si2–H13", "group": "H", "length_ang": 1.52, "bond_order": 0.83, "charge": -0.23, "angle_from_the_leaving_atom": 101}]}, {"point": "intermediate 1", "what": "an adduct", "molecules": "Si₆H₁₃O₂⁻ + 3 H₂O", "free_energy_at_25_C_kJ_per_mol": {"ωB97M-V": 6.7, "PBE0-D3(BJ)": 12.5, "r²SCAN-D4": 6.3, "LC-ωPBE-D3(BJ)": 22.1, "ωB97M-V in C-PCM": 1.9}, "energy_without_thermal_terms_by_ωB97M-V_kJ_per_mol": -71.5, "centre": "Si2", "centre's_charge": 0.95, "centre's_neighbours": [{"atoms": "Si2–Si7", "group": "SiH₂(Si), which leaves", "length_ang": 2.359, "bond_order": 0.9, "charge": 0.11}, {"atoms": "Si2–O1", "group": "OH", "length_ang": 1.711, "bond_order": 0.66, "charge": -0.87, "hydrogen_bonds_accepted": 1, "angle_from_the_leaving_atom": 120}, {"atoms": "Si2–Si3", "group": "SiH₂(Si)", "length_ang": 2.566, "bond_order": 0.7, "charge": -0.02, "angle_from_the_leaving_atom": 89}, {"atoms": "Si2–O8", "group": "OH", "length_ang": 1.806, "bond_order": 0.47, "charge": -0.87, "hydrogen_bonds_accepted": 2, "angle_from_the_leaving_atom": 94}, {"atoms": "Si2–H13", "group": "H", "length_ang": 1.5, "bond_order": 0.85, "charge": -0.2, "angle_from_the_leaving_atom": 118}]}, {"point": "saddle 2", "what": "Between the two ends of its descents, Si2–Si7 breaks.", "unstable_mode_per_cm": "50i", "that_mode_mostly_changes": ["Si2–Si7"], "free_energy_at_25_C_kJ_per_mol": {"ωB97M-V": 7.8, "PBE0-D3(BJ)": 17.1, "r²SCAN-D4": 14.6, "LC-ωPBE-D3(BJ)": 32.2, "ωB97M-V in C-PCM": 3.2}, "energy_without_thermal_terms_by_ωB97M-V_kJ_per_mol": -67.2, "centre": "Si2", "centre's_charge": 1.12, "centre's_neighbours": [{"atoms": "Si2–Si7", "group": "SiH₂(Si), which leaves", "length_ang": 3.068, "bond_order": 0.32, "charge": -0.24}, {"atoms": "Si2–O1", "group": "OH", "length_ang": 1.71, "bond_order": 0.61, "charge": -0.9, "hydrogen_bonds_accepted": 1, "angle_from_the_leaving_atom": 176}, {"atoms": "Si2–Si3", "group": "SiH₂(Si)", "length_ang": 2.333, "bond_order": 0.93, "charge": 0.14, "angle_from_the_leaving_atom": 79}, {"atoms": "Si2–O8", "group": "OH", "length_ang": 1.689, "bond_order": 0.68, "charge": -0.85, "hydrogen_bonds_accepted": 2, "angle_from_the_leaving_atom": 83}, {"atoms": "Si2–H13", "group": "H", "length_ang": 1.483, "bond_order": 0.86, "charge": -0.19, "angle_from_the_leaving_atom": 76}]}, {"point": "intermediate 2", "what": "an intermediate with the bond broken and a new group on the centre", "molecules": "Si₆H₁₃O₂⁻ + 3 H₂O", "free_energy_at_25_C_kJ_per_mol": {"ωB97M-V": -17.6, "PBE0-D3(BJ)": -8.6, "r²SCAN-D4": -14.6, "LC-ωPBE-D3(BJ)": 9.4, "ωB97M-V in C-PCM": -24.3}, "energy_without_thermal_terms_by_ωB97M-V_kJ_per_mol": -92.1, "centre": "Si2", "centre's_charge": 1.23, "centre's_neighbours": [{"atoms": "Si2–Si7", "group": "SiH₂(Si), which leaves", "length_ang": 4.221, "bond_order": 0, "charge": -0.32}, {"atoms": "Si2–O1", "group": "OH", "length_ang": 1.647, "bond_order": 0.77, "charge": -0.94, "hydrogen_bonds_accepted": 0, "angle_from_the_leaving_atom": 101}, {"atoms": "Si2–Si3", "group": "SiH₂(Si)", "length_ang": 2.36, "bond_order": 0.91, "charge": 0.11, "angle_from_the_leaving_atom": 77}, {"atoms": "Si2–O11", "group": "OH", "length_ang": 1.658, "bond_order": 0.75, "charge": -0.9, "hydrogen_bonds_accepted": 1, "angle_from_the_leaving_atom": 44}, {"atoms": "Si2–H13", "group": "H", "length_ang": 1.484, "bond_order": 0.89, "charge": -0.18, "angle_from_the_leaving_atom": 147}]}, {"point": "saddle 3", "what": "Between the two ends of its descents, H28 moves from O11 to Si7.", "unstable_mode_per_cm": "1127i", "that_mode_mostly_changes": ["O11–H28", "Si7–H28"], "free_energy_at_25_C_kJ_per_mol": {"ωB97M-V": -7.4, "PBE0-D3(BJ)": -4.4, "r²SCAN-D4": -18.5, "LC-ωPBE-D3(BJ)": 11.7, "ωB97M-V in C-PCM": -12.3}, "energy_without_thermal_terms_by_ωB97M-V_kJ_per_mol": -68.4, "centre": "Si2", "centre's_charge": 1.24, "centre's_neighbours": [{"atoms": "Si2–Si7", "group": "SiH₂(Si), which leaves", "length_ang": 4.14, "bond_order": 0, "charge": -0.08}, {"atoms": "Si2–O1", "group": "OH", "length_ang": 1.659, "bond_order": 0.74, "charge": -0.95, "hydrogen_bonds_accepted": 0, "angle_from_the_leaving_atom": 111}, {"atoms": "Si2–Si3", "group": "SiH₂(Si)", "length_ang": 2.369, "bond_order": 0.89, "charge": 0.09, "angle_from_the_leaving_atom": 75}, {"atoms": "Si2–O11", "group": "OH", "length_ang": 1.625, "bond_order": 0.85, "charge": -0.99, "hydrogen_bonds_accepted": 1, "angle_from_the_leaving_atom": 40}, {"atoms": "Si2–H13", "group": "H", "length_ang": 1.491, "bond_order": 0.87, "charge": -0.2, "angle_from_the_leaving_atom": 142}], "other_changing_bonds": [{"atoms": "Si7–H28", "length_ang": 1.826, "bond_order": 0.56}, {"atoms": "O11–H28", "length_ang": 1.263, "bond_order": 0.37}]}, {"point": "the products' complex", "molecules": "Si₆H₁₃O₂⁻ + 3 H₂O", "free_energy_at_25_C_kJ_per_mol": {"ωB97M-V": -100.8, "PBE0-D3(BJ)": -80.9, "r²SCAN-D4": -95.2, "LC-ωPBE-D3(BJ)": -83.7, "ωB97M-V in C-PCM": -98.2}, "energy_without_thermal_terms_by_ωB97M-V_kJ_per_mol": -165.5, "centre": "Si2", "centre's_charge": 1.26, "centre's_neighbours": [{"atoms": "Si2–Si7", "group": "SiH₃(Si), which leaves", "length_ang": 6.802, "bond_order": 0, "charge": 0.4}, {"atoms": "Si2–O1", "group": "OH", "length_ang": 1.67, "bond_order": 0.73, "charge": -0.95, "hydrogen_bonds_accepted": 0}, {"atoms": "Si2–Si3", "group": "SiH₂(Si)", "length_ang": 2.368, "bond_order": 0.86, "charge": 0.07}, {"atoms": "Si2–O8", "group": "O", "length_ang": 1.6, "bond_order": 0.94, "charge": -1.08, "hydrogen_bonds_accepted": 2}, {"atoms": "Si2–H13", "group": "H", "length_ang": 1.498, "bond_order": 0.84, "charge": -0.22}]}], "barrier": {"at_25_C_kJ_per_mol": {"ωB97M-V": 54.0, "PBE0-D3(BJ)": 61.3, "r²SCAN-D4": 57.4, "LC-ωPBE-D3(BJ)": 57.0, "ωB97M-V in C-PCM": 47.1}, "range_over_the_methods_kJ_per_mol": 14.2, "that_range_as_percent_of_ωB97M-V's_barrier": 26, "by_ωB97M-V_it_runs": "from the reactants' complex to saddle 1", "its_parts_by_ωB97M-V_kJ_per_mol": {"energy_in_a_vacuum": 26.8, "the_continuum": 20.8, "zero_point_energy": 0.4, "thermal_enthalpy": -4.5, "minus_T_times_entropy": 10.4}, "the_same_rise_by_the_structures'_B3LYP-D4_kJ_per_mol": 66.0}, "rates": [{"celsius": 25, "barrier_by_ωB97M-V_kJ_per_mol": 54.0, "log10_of_the_rate_per_second_with_1_mol_per_L_of_etchant": {"ωB97M-V": 3.3, "PBE0-D3(BJ)": 2.1, "r²SCAN-D4": 2.7, "LC-ωPBE-D3(BJ)": 2.8, "ωB97M-V in C-PCM": 4.5}, "log10_of_the_dilute_rate_constant_from_the_separate_reactants_by_ωB97M-V_L_per_mol_s": 6.1}, {"celsius": 80, "barrier_by_ωB97M-V_kJ_per_mol": 55.5, "log10_of_the_rate_per_second_with_1_mol_per_L_of_etchant": {"ωB97M-V": 4.7, "PBE0-D3(BJ)": 3.6, "r²SCAN-D4": 4.2, "LC-ωPBE-D3(BJ)": 4.2, "ωB97M-V in C-PCM": 5.7}}], "net_reaction": {"about": "That bond's reaction with the neutral reagent, between separate molecules in the continuum with no explicit water, each at 1 mol/L but for water, which is pure. Against eight measured equilibria, ωB97M-V's net reactions are 28 kJ/mol (109%) too favourable for the four in which HF replaces a borate's OH, and 6 (47%) off on average for the rest.", "smiles": "O + O[SiH]1[SiH2][SiH2][SiH2][SiH2][SiH2]1 >> O[SiH](O)[SiH2][SiH2][SiH2][SiH2][SiH3]", "free_energy_at_25_C_kJ_per_mol": {"ωB97M-V": -79.5, "PBE0-D3(BJ)": -61.9, "r²SCAN-D4": -73.3, "LC-ωPBE-D3(BJ)": -66.0, "CCSD(T)": -72.2, "ωB97M-V in C-PCM": -76.7}, "energy_without_thermal_terms_by_ωB97M-V_kJ_per_mol": -101.0}, "starts_in_the_search": 9657, "series": ["SiH(OH) in a ring of SiH₂, in which what changes is the ring's size", "SiH(OH)–SiH₂ in the ring SiH(OH)(SiH₂)₅ with each etchant"], "structures_ang": {"the separate cluster": ["O 2.483 -0.339 1.114", "Si 2.031 -0.106 -0.483", "Si 0.535 -1.789 -1.171", "Si -1.268 -1.851 0.333", "Si -2.353 0.231 0.339", "Si -0.854 1.923 0.979", "Si 0.951 1.977 -0.522", "H 2.892 -1.185 1.354", "H 3.239 -0.104 -1.359", "H 1.214 -3.115 -1.232", "H 0.030 -1.465 -2.534", "H -2.225 -2.936 -0.023", "H -0.749 -2.132 1.701", "H -3.530 0.206 1.253", "H -2.848 0.522 -1.035", "H -1.545 3.243 1.021", "H -0.342 1.631 2.346", "H 1.898 3.077 -0.181", "H 0.439 2.212 -1.900"], "the reactants' complex": ["O -1.484 0.433 0.209", "Si -1.031 -0.639 1.330", "Si 0.800 0.140 2.607", "Si 2.639 0.552 1.205", "Si 3.289 -1.448 0.162", "Si 1.491 -2.333 -1.062", "Si -0.337 -2.685 0.369", "O -3.933 1.469 0.042", "O -1.776 2.769 -2.570", "O -1.674 -0.049 -2.365", "O -0.576 2.885 -0.014", "H -3.860 2.046 -0.733", "H -2.131 -0.966 2.299", "H 0.468 1.383 3.365", "H 1.219 -0.884 3.609", "H 2.256 1.535 0.151", "H 3.788 1.137 1.954", "H 3.680 -2.429 1.214", "H 4.475 -1.233 -0.714", "H 1.119 -1.357 -2.126", "H 1.908 -3.591 -1.746", "H -1.437 -3.350 -0.391", "H 0.102 -3.641 1.429", "H -3.023 1.064 0.129", "H -1.769 1.788 -2.627", "H -1.340 2.938 -1.705", "H -1.567 0.073 -1.371", "H -0.814 -0.377 -2.668", "H 0.387 2.838 -0.104", "H -0.871 1.932 0.119"], "saddle 1": ["O 0.786 -1.989 1.607", "Si 1.234 -0.461 1.048", "Si 1.713 -0.177 -1.234", "Si 0.511 1.515 -2.325", "Si 0.467 3.446 -0.992", "Si -0.764 2.963 0.944", "Si 0.342 1.352 2.245", "O -1.380 -2.407 -1.618", "O 0.538 -4.020 -0.378", "O -0.964 -0.558 0.166", "O -2.008 -2.045 1.964", "H -0.174 -2.121 1.770", "H 2.650 -0.505 1.598", "H 1.503 -1.456 -1.972", "H 3.161 0.159 -1.417", "H 1.127 1.828 -3.648", "H -0.895 1.096 -2.583", "H -0.123 4.602 -1.727", "H 1.861 3.818 -0.616", "H -1.027 4.200 1.734", "H -2.087 2.429 0.508", "H -0.623 0.829 3.258", "H 1.405 2.068 3.016", "H -1.076 -2.081 -2.478", "H -1.219 -1.639 -0.969", "H -0.140 -3.525 -0.895", "H -1.413 0.264 -0.075", "H -2.420 -2.797 1.514", "H 0.764 -3.389 0.336", "H -1.748 -1.396 1.220"], "intermediate 1": ["O -0.073 -0.905 1.381", "Si -1.216 -0.963 0.108", "Si 0.293 -2.572 -1.203", "Si 2.539 -1.915 -1.492", "Si 2.608 0.173 -2.562", "Si 1.035 1.601 -1.563", "Si -1.080 0.574 -1.675", "O -2.244 0.107 1.138", "O 0.477 1.207 3.097", "O -2.142 -0.016 3.886", "O -1.482 2.669 1.693", "H 0.753 -1.375 1.203", "H -2.270 -2.027 0.033", "H 0.394 -3.956 -0.610", "H -0.208 -2.840 -2.594", "H 3.157 -1.710 -0.145", "H 3.445 -2.864 -2.211", "H 3.975 0.774 -2.549", "H 2.219 0.014 -3.993", "H 1.042 2.932 -2.240", "H 1.412 1.841 -0.141", "H -1.147 -0.099 -3.006", "H -2.128 1.643 -1.694", "H -3.144 0.169 0.785", "H 0.353 0.437 2.495", "H -0.090 1.890 2.678", "H -2.258 -0.039 2.905", "H -1.261 0.391 3.976", "H -1.184 3.097 0.877", "H -1.778 1.761 1.421"], "saddle 2": ["O -1.258 -1.732 1.937", "Si -1.250 -1.074 0.358", "Si 0.623 -2.006 -0.676", "Si 2.353 -0.423 -0.894", "Si 2.361 0.509 -3.048", "Si 0.337 1.670 -3.301", "Si -1.345 0.290 -2.389", "O -1.120 0.518 0.907", "O -0.671 -0.448 4.318", "O -2.670 1.293 3.167", "O 0.869 1.298 2.721", "H -1.270 -2.699 1.983", "H -2.584 -1.448 -0.171", "H 1.159 -3.168 0.107", "H 0.278 -2.548 -2.019", "H 2.167 0.657 0.116", "H 3.660 -1.074 -0.582", "H 3.584 1.341 -3.251", "H 2.452 -0.623 -4.018", "H 0.254 2.169 -4.715", "H 0.503 2.907 -2.472", "H -1.452 -0.752 -3.483", "H -2.586 1.107 -2.708", "H -1.084 1.140 0.161", "H -0.891 -0.993 3.526", "H 0.003 0.169 3.961", "H -2.250 1.126 2.299", "H -2.110 0.757 3.766", "H 1.722 0.994 2.374", "H 0.219 1.045 2.027"], "intermediate 2": ["O 1.508 0.133 2.321", "Si 0.572 1.460 2.039", "Si -1.727 0.946 2.158", "Si -2.254 -1.302 1.695", "Si -3.084 -1.607 -0.479", "Si -1.337 -1.357 -2.025", "Si -0.496 0.851 -1.999", "O 2.885 -0.372 -1.682", "O 1.760 -1.732 0.419", "O 3.534 1.911 -0.297", "O 0.942 2.185 0.595", "H 1.545 -0.584 1.628", "H 0.958 2.426 3.097", "H -2.167 1.231 3.558", "H -2.522 1.846 1.276", "H -3.257 -1.759 2.702", "H -1.043 -2.146 1.890", "H -4.159 -0.595 -0.698", "H -3.746 -2.946 -0.548", "H -1.814 -1.939 -3.324", "H -0.313 -2.343 -1.546", "H -1.578 1.463 -2.877", "H 0.546 0.634 -3.100", "H 2.159 -0.095 -2.268", "H 2.152 -1.269 -0.366", "H 0.922 -2.098 0.096", "H 2.626 2.109 0.038", "H 0.445 1.812 -0.216", "H 3.169 0.465 -1.237", "H 3.773 2.671 -0.848"], "saddle 3": ["O 1.483 0.309 2.418", "Si 0.541 1.588 1.943", "Si -1.745 0.980 2.060", "Si -2.208 -1.284 1.612", "Si -2.861 -1.663 -0.609", "Si -1.167 -1.120 -2.140", "Si -0.629 1.174 -2.007", "O 2.979 -0.749 -1.441", "O 1.745 -1.800 0.749", "O 3.295 1.841 -0.675", "O 0.919 2.168 0.473", "H 1.532 -0.480 1.815", "H 0.811 2.615 2.990", "H -2.222 1.246 3.453", "H -2.593 1.822 1.167", "H -3.292 -1.753 2.525", "H -1.010 -2.117 1.920", "H -4.067 -0.825 -0.874", "H -3.294 -3.086 -0.745", "H -1.623 -1.600 -3.483", "H 0.001 -1.986 -1.791", "H -1.968 1.801 -2.323", "H 0.124 1.402 -3.300", "H 2.401 -0.735 -2.219", "H 2.154 -1.449 -0.085", "H 0.900 -2.186 0.472", "H 3.994 1.928 -0.010", "H 0.247 1.751 -0.512", "H 3.112 0.206 -1.201", "H 2.440 2.002 -0.183"], "the products' complex": ["O -2.599 -2.872 0.279", "Si -2.305 -1.516 -0.651", "Si -1.802 0.268 0.823", "Si 0.358 0.067 1.724", "Si 1.965 0.632 0.111", "Si 1.445 2.766 -0.720", "Si 0.947 4.206 1.064", "O -1.129 -1.698 -1.721", "O 0.887 -3.204 -1.045", "O -0.289 -3.998 1.266", "O -0.356 0.205 -3.371", "H 1.659 -2.626 -0.948", "H -3.642 -1.260 -1.276", "H -1.828 1.586 0.120", "H -2.775 0.383 1.952", "H 0.554 1.015 2.860", "H 0.604 -1.303 2.254", "H 2.005 -0.363 -0.995", "H 3.323 0.684 0.724", "H 0.255 2.683 -1.613", "H 2.573 3.323 -1.518", "H -0.251 3.713 1.793", "H 0.674 5.589 0.588", "H 2.088 4.254 2.017", "H -1.808 -3.283 0.708", "H 0.129 -2.590 -1.328", "H 0.054 -3.461 1.997", "H 0.251 -3.728 0.477", "H -0.662 -0.497 -2.717", "H -0.321 1.024 -2.855"]}, "run_times": ["search by a learned potential (OrbMol-v2) plus a model of solvation (30 atoms): 597 s on 32 vCPUs (AMD EPYC).", "convergence of saddles, with the descents to their ends, by B3LYP-D4 in C-PCM water, in PySCF, 5 runs (30 atoms): 561 to 1,559 s each on 16 vCPUs (AMD EPYC).", "relaxation of the lowest candidates by B3LYP-D4 in C-PCM water, in PySCF, 4 runs (30 atoms): 579 to 853 s each on 16 vCPUs (AMD EPYC, Intel Xeon).", "vibrations by B3LYP-D4 in C-PCM water, in PySCF, 7 runs (30 atoms): 769 to 1,088 s each on 32 vCPUs (AMD EPYC, Intel Xeon).", "def2-TZVPD single points in PySCF, in four functionals in SMD water, and in ωB97M-V also in C-PCM and a vacuum, 9 runs (30 atoms): 609 to 930 s each on 8 vCPUs (AMD EPYC, Intel Xeon).", "search by a learned potential (OrbMol-v2) plus a model of solvation, 3 runs (11 to 22 atoms): 175 to 404 s each on 16 vCPUs (AMD EPYC).", "relaxation of the lowest candidates by B3LYP-D4 in C-PCM water, in PySCF, 2 runs (19 to 22 atoms): 246 to 365 s each on 8 vCPUs (AMD EPYC, Intel Xeon).", "vibrations by B3LYP-D4 in C-PCM water, in PySCF, 2 runs (19 to 22 atoms): 294 to 515 s each on 16 vCPUs (AMD EPYC).", "relaxation of the lowest candidates by B3LYP-D4 in C-PCM water, in PySCF, 2 runs (3 to 11 atoms): 17 to 108 s each on 4 vCPUs (AMD EPYC).", "vibrations by B3LYP-D4 in C-PCM water, in PySCF, 2 runs (3 to 11 atoms): 7 to 101 s each on 4 vCPUs (AMD EPYC).", "search by a learned potential (OrbMol-v2) plus a model of solvation (3 atoms): 10 s on 4 vCPUs (AMD EPYC).", "def2-TZVPD single points in PySCF, in four functionals in SMD water, and in ωB97M-V also in C-PCM and a vacuum, 4 runs (3 to 22 atoms): 18 to 582 s each on 4 vCPUs (AMD EPYC)."]}